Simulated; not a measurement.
{"fragment": "AlCpCl", "formula": "AlC5H5Cl", "abbreviations": {"Cp": "cyclopentadienyl, C5H5"}, "face": "NiAl(110)", "about": "Part of a network of reactions for the thermal atomic layer deposition of NiAl on itself. The slab was cut from the crystal at rev-vdW-DF2's lattice (a = 2.881 Å), and is 6.2 Å thick, with its lowest 50% of atoms held and Al and Ni outermost. In rev-vdW-DF2 it had the lowest surface energy of 8 endings of 5 low-index faces that aren't polar, each in its smallest cell, at chemical potentials midway between those of the film's equilibria with its two neighbouring solids. In rev-vdW-DF2's tests of this slab with Cl, CO and an adatom, a finer k-mesh than the energies' moved an energy of adsorption by up to 0.02 eV (1.2%), a wider cell (where the site was the same) by 0.01 eV (1.1%), and more held layers by 0.04 eV (2.9%), where the percentages are of those energies' mean size.", "method": "Plane-wave PAW DFT. rev-vdW-DF2 made the structures and vibrations, from starts that learned potentials proposed, and r²SCAN+rVV10, optB88-vdW and RPBE are single points on those structures. optB88-vdW is close kin to rev-vdW-DF2, so their agreement shows little, and RPBE has no dispersion, so it binds large fragments too weakly. A star marks what is adsorbed. Each fragment is alone in its cell on a clean face, where a film that grows is crowded and rough. Energies are electronic, with no zero-point energy unless they say so. The slab is Al32Ni32, with its lowest 32 atoms held, in a cell of 0.94 nm² by 22.5 Å, with a dipole correction. Its k-mesh is 2×2 shifted for structures and 3×3 for energies, which are extrapolated from a Gaussian smearing of 0.2 eV. Each energy had a search for lower electronic states. rev-vdW-DF2's also tested for a magnet, and the other methods have spin only where it found one. Free molecules and solids were relaxed in rev-vdW-DF2 too, in cells and meshes of their own, and each method has one cutoff for them and the slab. Atoms count as bonded within 1.22 times the sum of their covalent radii plus 0.1 Å, and hollows of different stacking aren't told apart. Wavenumbers are with the slab held still, so by the reduced mass the stretch of a bond to one of its atoms is too low, by up to about half where that atom is much the lighter.", "search": "The learned potential PET-MAD relaxed 112 starts, which were made by docking it at random sites. It then tried 96 changes to the lowest. Another learned potential relaxed 144 more starts. DFT relaxed 5 of the proposed structures.", "known_errors": ["Against 9 binding energies of H, O and small molecules on Ru, Rh and Ir, derived from measurements, the mean absolute error was 0.33 eV (29% of the mean size) in rev-vdW-DF2, 0.49 (43%) in r²SCAN+rVV10, 0.33 (29%) in optB88-vdW and 0.29 (25%) in RPBE. In rev-vdW-DF2, all of them were too strong. RPBE's error is mostly that of NH₃ and two alkanes, which it binds too weakly or not at all. In rev-vdW-DF2, 7 differences between them of over 0.2 eV (0.61 on average) were 25% off, and 100% had the right sign. So rev-vdW-DF2 missed our pass mark (0.2 eV and 25%, with differences under 50% off and 85% right in sign). Trends between faces are barely tested. No measured case had a halogen, a precursor or a large ligand, or was on Mo or a compound.", "In all 26 whole reactions that were checked against tabulated enthalpies (of metal halides, carbonyls and RuO₄), all four methods put the way from the gaseous precursor to the film too far uphill, by a mean 1.6 to 1.9 eV a molecule (47% to 57% of the mean size). Their spread doesn't show this error, and how it's shared among the steps is unknown.", "A random 75 early fragments were searched again, about three times as hard and from another seed. In rev-vdW-DF2 that found a state over 0.1 eV lower (3% of a mean formation energy) in 6 of them, by at most 0.8 eV. The larger ones among them had had about 50 to 65 starts on PET-MAD, where later ones have 112."], "first_starts_that_became_something_else_on_PET-MAD": {"Al(Cp)* + Cl*": 13}, "formation_energy_eV": {"reaction": "Al(solid) + 5 CH4(g) + HCl(g) → AlCpCl* + 8 H2(g)", "rev-vdW-DF2": 3.28, "r²SCAN+rVV10": 3.83, "optB88-vdW": 3.08, "RPBE": 4.95, "range": "1.87 eV, 49% of their mean size (0.75 eV without RPBE)", "signs": "agree"}, "in_rev-vdW-DF2": {"bonded": "Al to 2 Al and 2 Ni; Cl to 1 Al", "bonds_to_the_slab_Å": {"Al1–Ni(s)": [2.41, 2.51], "Al1–Al(s)": [2.84, 2.9], "Cl12–Al(s)": [2.53]}, "own_bonds_Å": {"C2–C4": 1.41, "C4–C6": 1.41, "Al1–C8": 2.2, "C6–C8": 1.41, "Al1–C10": 2.13, "C2–C10": 1.43, "C8–C10": 1.46, "Al1–Cl12": 2.29}, "bader_charge_e": 0.21, "bader_charges_e": {"Al1": 1.74, "C2": -0.09, "C4": -0.08, "C6": -0.07, "C8": -0.31, "C10": -0.39, "Cl12": -0.86}, "work_function_eV": {"clean": 4.89, "with_it": 4.53}, "d_band_centre_of_the_bonded_atoms_when_clean_eV": -1.53, "largest_move_of_a_slab_atom_Å": 0.12, "wavenumbers_cm-1": "25 51 56 72 97 113 131 142 167 198 334 437 574 604 742 760 785 821 826 849 888 977 1002 1049 1052 1110 1239 1325 1348 1418 1431 3108 3113 3123 3127 3137", "structure_Å": "Al1 0.00 0.00 1.93; C2 2.31 -0.74 3.23; H3 3.27 -0.25 3.03; C4 2.02 -2.10 3.02; H5 2.71 -2.84 2.62; C6 0.68 -2.33 3.38; H7 0.15 -3.28 3.30; C8 0.11 -1.12 3.82; H9 -0.86 -0.99 4.29; C10 1.14 -0.09 3.72; H11 1.09 0.90 4.17; Cl12 -1.68 1.41 2.59; Al(s) -1.68 1.31 0.06; Al(s) 1.82 -1.16 -0.02; Ni(s) 0.87 1.16 -0.12; Ni(s) -0.69 -1.05 -0.12"}, "run_times": ["a search for a fragment's poses with the learned potential PET-MAD (76 atoms): 574 s on 16 vCPUs (AMD EPYC).", "relaxations with a learned potential, and not DFT (76 atoms): 27 s on one shared H100.", "rev-vdW-DF2 relaxation of a slab, 6 runs (64 to 76 atoms): 23 to 356 s each on 16 vCPUs (AMD EPYC).", "rev-vdW-DF2 single point on a slab, with a search for lower electronic states, 3 runs (64 to 76 atoms): 11 to 226 s each on 16 vCPUs (AMD EPYC).", "r²SCAN+rVV10 single point on a slab, with a search for lower electronic states, 2 runs (64 to 76 atoms): 71 to 121 s each on 16 vCPUs (AMD EPYC).", "optB88-vdW single point on a slab, with a search for lower electronic states, 2 runs (64 to 76 atoms): 18 to 32 s each on 16 vCPUs (AMD EPYC).", "RPBE single point on a slab, with a search for lower electronic states, 2 runs (64 to 76 atoms): 17 to 35 s each on 16 vCPUs (AMD EPYC).", "rev-vdW-DF2 force constants of an adsorbate by finite differences in the DFT code, 2 runs (76 atoms): 530 to 591 s each on 16 vCPUs (AMD EPYC)."]}